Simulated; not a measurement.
{"formula": "Cs4RbCl5", "space_group": "Immm", "property": "band gap", "method": {"name": "HSE06, without phonons or spin–orbit coupling, but for the values that name the coupling", "program": "dft"}, "notes": ["Coordinates of k are in the reciprocal axes of the conventional cell."], "structure": {"cell": {"a": 4.826, "b": 6.858, "c": 24.282}, "sites": [["Cs", "4i", 0, 0, 0.1962], ["Cs", "4i", 0, 0, 0.4002], ["Rb", "2a", 0, 0, 0], ["Cl", "2d", 0.5, 0, 0.5], ["Cl", "4j", 0.5, 0, 0.0928], ["Cl", "4j", 0.5, 0, 0.2977]], "relaxed_in": "r²SCAN+rVV10", "starting_structure": "a calculated one from the Alexandria database"}, "values": {"band_gap_eV": 6.24, "gap_type": "direct", "valence_top_at": "Γ", "conduction_bottom_at": "Γ", "least_direct_gap_eV": 6.24, "band_gap_with_spin_orbit_eV": 6.18}, "ground_state": {"method": "r²SCAN+rVV10", "program": "dft", "energy_above_hull_meV_per_atom": 36, "band_gap_eV": 5.42, "magnetic_order": "none"}, "notes_on_the_results": {"notes": ["The valence bands are as high at the zone-boundary point k = (0, 0, 1), to within 0.01 eV.", "The gap with spin–orbit coupling is HSE06's, less the 0.06 eV that the coupling takes from the gap in r²SCAN on this structure."], "on_the_method": {"known_error": "In our tests on 19 halides to which it gave over 6 eV, HSE06 was 2 eV narrower than the measured gap on average."}}, "run_times": {"this_property": ["HSE06 single point with band energies (10 atoms, 15 k-points, bands at 8 k-points): 14 s on 16 vCPUs (AMD EPYC).", "r²SCAN single point, 2 runs (10 atoms): 12 s (25 k-points) and 22 s (96 k-points) on 4 vCPUs (Intel Xeon).", "r²SCAN single point with band energies (10 atoms, 25 k-points, bands at 59 k-points): 5 s on 16 vCPUs (AMD EPYC).", "r²SCAN single point with band energies (10 atoms, 25 k-points, bands at 25 k-points): 16 s on 4 vCPUs (Intel Xeon).", "r²SCAN+SOC single point with band energies (10 atoms, 25 k-points, with a search for the band edges over many further k-points): 11 s on 16 vCPUs (Intel Xeon).", "Together these used 11 vCPU-minutes.", "Of these, the runs added for a study of the band edges with spin–orbit coupling (methods run: r²SCAN, r²SCAN+SOC) used 7.6 vCPU-minutes.", "A calculation may also rest on runs that weren't added for it."]}}